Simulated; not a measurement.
{"formula": "Ni3Sn4", "space_group": "C2/m", "property": "vacancy", "of": {"defect": "Ni vacancy", "site": ["Ni", "4i", 0.2154, 0, 0.3364], "charge": 0}, "method": {"name": "r²SCAN supercell, relaxed in a fixed cell", "program": "dft", "known_error": "In 25 pure metals the vacancy's energy was 0.3 eV from the measured one on average and up to 1.1 eV off; no alloy or metallic compound was checked, and of magnetic compounds only two oxides, whose O vacancies were 0.3 and 0.9 eV too high."}, "notes": ["It is in a supercell of 56 atoms that repeats every 9.6 Å.", "In the compound the chemical potential of Ni is at most its element's, and wherever it is lower, the vacancy costs less by as much.", "An element's sites are numbered in the order in which the structure lists them.", "The values leave out spin–orbit coupling.", "The remaining notes are on the crystal's structure and ground state.", "r²SCAN puts grey tin, the reference for Sn, about 0.1 eV per atom too far below white tin, the metal (against the real difference in Mehl et al., arXiv:2010.07168). So a metal's formation energy can be about 0.1 eV too high for each Sn atom, as our fit to measured intermetallics also finds, with a wide scatter. That changes its energy above the hull only where elemental Sn is a competing phase."], "values": {"formation_energy_with_its_atom_put_in_its_element_eV": 0.76, "the_same_with_no_atom_moved_eV": 0.82, "element_as": "ferromagnetic fcc Ni (space group Fm-3m)", "change_of_net_moment_muB": 0.0}, "structure": {"cell": {"a": 12.183, "b": 4.059, "c": 5.2, "beta": 105.06}, "sites": [["Ni", "2a", 0, 0, 0], ["Ni", "4i", 0.2154, 0, 0.3364], ["Sn", "4i", 0.1722, 0, 0.8128], ["Sn", "4i", 0.4274, 0, 0.6864]], "relaxed_in": "r²SCAN", "starting_structure": "a measured one from the Crystallography Open Database"}, "ground_state": {"method": "r²SCAN", "program": "dft", "energy_above_hull_meV_per_atom": 7, "magnetic_order": "none"}, "notes_on_the_results": {"notes": ["Of the sites that DFT relaxed, the cheapest is Ni2.", "Relaxing moves the nearest atoms: 7 Sn by 0.04 Å inwards on average; 3 Ni by 0.01 Å inwards on average.", "A learned potential (PET-OMat) gave DFT its first guesses, and found no other low minimum by pushing the atoms around this vacancy. Also relaxed: Ni1, 0.23 eV higher (its largest move is Sn's 0.08 Å)."]}, "run_times": {"this_property": ["The learned potential PET-OMat, relaxations of a supercell with a vacancy (55 atoms, 2 defect positions): 27 s on 16 vCPUs (AMD EPYC).", "r²SCAN relaxation in a fixed cell, 3 runs (18 k-points, 4 steps): from 3.1 min (55 atoms) to 8.1 min (56 atoms) on 16 vCPUs, summing to 15 min.", "r²SCAN single point, 8 runs: from 43 s (7 atoms, 1,440 k-points) to 20 min (55 atoms, 180 k-points) on 16 vCPUs, summing to 40 min.", "r²SCAN single point (7 atoms, 144 k-points): 11 s on 4 vCPUs (AMD EPYC).", "Together these used 15 vCPU-hours.", "Its runs, timed or not, include those on the perfect crystal, but not any shared ones behind its element's energy."]}}